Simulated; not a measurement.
{"formula": "NaBaNdSi3O9", "space_group": "P2_12_12_1", "property": "refractive index and optical absorption", "method": {"name": "r²SCAN by independent particles, moved to HSE06's gap, without excitons, local fields, phonons or spin–orbit coupling", "program": "our DFT code", "known_error": "We have no test with 4f electrons held in the core, and in our tests on 54 other crystals with direct gaps over 1.2 eV, it missed the refractive index measured below the gap by 3% on average."}, "notes": ["The 4f electrons of Nd are held in the core, so every transition from or to them is missing, and the real crystal can absorb light below these onsets.", "The onsets share the error of HSE06's gap. In our tests on 19 crystals other than halides to which it gave over 6 eV, HSE06 missed the measured gap, mostly an edge of absorption, by 0.65 eV on average, and was usually too narrow.", "The remaining notes are on the crystal's structure and ground state.", "Nd is calculated as trivalent, with its 4f electrons held in the core, so their moment and levels are left out. Its PAW file is pslibrary's, regenerated with an added f projector that was set by agreement with VASP.", "The gap in r²SCAN is usually too narrow, but the 4f levels that are left out, above all Pr's and Tb's, can really lie inside a wide gap, and make the real one narrower still."], "values": {"refractive_index_at_long_wavelengths": 1.67, "electronic_permittivity": 2.8, "refractive_index_at_589_nm": 1.69, "refractive_index_at_589_nm_by_polarisation": {"along a": 1.7, "along b": 1.68, "along c": 1.69}, "birefringence_at_long_wavelengths": 0.012, "birefringence_at_589_nm": 0.012, "abbe_number": 64, "onset_of_direct_absorption_at_1_per_μm_eV": 7.2, "onset_above_band_gap_eV": 0.57, "onset_of_direct_absorption_at_10_per_μm_eV": 7.8, "direct_absorption_at_589_nm_per_μm": 0, "efficiency_of_an_ideal_solar_cell_0.5_μm_thick_by_direct_absorption_percent": 0.0}, "structure": {"cell": {"a": 5.672, "b": 11.505, "c": 12.647}, "sites": [["Na", "4a", 0.0692, 0.2108, 0.3961], ["Ba", "4a", 0.1043, 0.881, 0.4209], ["Nd", "4a", 0.1186, 0.5265, 0.3594], ["Si", "4a", 0.0967, 0.1544, 0.6415], ["Si", "4a", 0.1027, 0.4146, 0.6227], ["Si", "4a", 0.104, 0.8024, 0.6884], ["O", "4a", 0.0097, 0.5056, 0.5376], ["O", "4a", 0.0277, 0.5594, 0.9317], ["O", "4a", 0.0937, 0.6809, 0.7602], ["O", "4a", 0.096, 0.9053, 0.7811], ["O", "4a", 0.1055, 0.2798, 0.5729], ["O", "4a", 0.1234, 0.3098, 0.8867], ["O", "4a", 0.1411, 0.8704, 0.1836], ["O", "4a", 0.1442, 0.5584, 0.1738], ["O", "4a", 0.1534, 0.1849, 0.1252]], "relaxed_in": "r²SCAN", "starting_structure": "a calculated one from the Materials Project"}, "ground_state": {"method": "r²SCAN", "program": "our DFT code", "energy_above_hull_meV_per_atom": 0, "magnetic_order_without_4f_moments": "none"}, "notes_on_the_results": {"notes": ["Every transition is moved up by 1.03 eV, which makes the least direct gap 6.63 eV, as in HSE06. That is also its band gap.", "The transition across r²SCAN's least direct gap, at Γ, is weak: its Kane energy 2|p|²/m is 0.02 eV, as a mean over polarisations (0.06 along a, 0.00 along b and 0.00 along c). The first transition at that point whose mean Kane energy is 1 eV or more lies 0.62 eV higher.", "Direct absorption that is under 1 per μm, but can still matter in a thick piece, begins at the least direct gap of 6.63 eV.", "Some polarisation reaches 1 per μm at 7.08 eV, and at 7.21 eV all of them do, a spread of 0.13 eV. By axis, it is first reached at 7.08 eV along a, 7.21 eV along b and 7.20 eV along c.", "Up to 14 eV, the mean ε₂, smoothed by 0.1 eV, has a peak of 3.7 at 11.4 eV."]}, "run_times": {"this_property": ["Our DFT code, HSE06 single point with band energies (60 atoms, 8 k-points, bands at 5 k-points): 7.7 min on 32 vCPUs (AMD EPYC).", "Our DFT code, r²SCAN single point with independent-particle optics (60 atoms, 24 k-points, 12-point k-mesh for the optics, 421 bands, k·p interpolation between the k-points): 1.7 min on 16 vCPUs (AMD EPYC).", "Our DFT code, r²SCAN single point with independent-particle optics (60 atoms, 24 k-points, 1 k-point for the optics, 161 empty bands): 70 s on 16 vCPUs (AMD EPYC).", "Together these used 4.9 vCPU-hours."]}}